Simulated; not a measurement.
{"formula": "MgZrRh2", "space_group": "Fm-3m", "property": "relaxed structure and formation energy", "method": {"name": "r²SCAN", "program": "dft", "known_error": "On alloys and other crystals with few anions or none in our tests, it missed measured formation enthalpies by 0.05 eV per atom and volumes by 1.5% on average. Its competing phases and elements may have used any of our builds. Put on one zero, their energies agreed within 0.13 meV per atom in nine of ten, but about one magnetic run in fifty ended in another state."}, "notes": ["A learned potential took the relaxation's first steps, and DFT finished it. No distortion of lower symmetry was looked for, except any that an order of spins or orbitals brings, so the crystal may be unstable against one.", "The hull is built from a list of measured and predicted phases of these elements, in the same method. Most of those were relaxed by a learned potential and then loosely by DFT, which in a few left the potential's cell as it was.", "In our tests the cohesive energies of 22 transition metals missed by 0.4 eV per atom on average, and a compound carries its elements' errors in proportion.", "The states at the Fermi level are averaged over about 0.1 eV.", "The formation energy is relative to hcp Mg, ω-Zr (lower in r²SCAN than its usual form) and fcc Rh.", "Our list of phases has no other structure of this formula, so none was compared.", "The relaxed crystal is itself among the listed phases, one from the Materials Project."], "structure": {"cell": {"a": 6.367}, "sites": [["Mg", "4a", 0, 0, 0], ["Zr", "4b", 0.5, 0.5, 0.5], ["Rh", "8c", 0.25, 0.25, 0.25]], "relaxed_in": "r²SCAN", "before_relaxation": {"source": "a calculated one from the Open Quantum Materials Database", "space_group": "Fm-3m", "cell": {"a": 6.4}, "sites": [["Mg", "4a", 0, 0, 0], ["Zr", "4b", 0.5, 0.5, 0.5], ["Rh", "8c", 0.25, 0.25, 0.25]]}}, "values": {"formation_energy_eV_per_atom": -0.85, "energy_above_hull_meV_per_atom": 0, "cohesive_energy_eV_per_atom": 5.42, "band_gap_eV": 0.0, "states_at_fermi_level_per_eV_per_atom": 0.23, "unenhanced_sommerfeld_coefficient_mJ_per_K2_per_mol_of_atoms": 0.55, "density_g_per_cm3": 8.27, "volume_Å3_per_atom": 16.13, "magnetic_order": "none", "dimensions_of_bonding": 3, "is_polar": false, "nearest_neighbours_Å": {"Mg–Rh": 2.76, "Zr–Rh": 2.76}, "neighbours": {"Mg": "8 Rh at 2.76 Å and 6 Zr at 3.18 Å", "Zr": "8 Rh at 2.76 Å and 6 Mg at 3.18 Å", "Rh": "4 Zr at 2.76 Å, 4 Mg at 2.76 Å and 6 Rh at 3.18 Å"}, "lowest_mixture_of_other_formulas": [{"formula": "Mg2ZrRh3", "space_group": "P-3m1", "share_of_atoms": 0.75, "formation_energy_eV_per_atom": -0.762, "structure_is_by_analogy": true}, {"formula": "ZrRh", "space_group": "Pnma", "share_of_atoms": 0.25, "formation_energy_eV_per_atom": -0.871, "structure_is_from": "the Materials Project"}], "energy_above_that_mixture_meV_per_atom": -61}, "notes_on_the_results": {"notes": ["No lower state came from starting with parallel spins.", "Its electrons could fill whole bands, but these overlap the next by at least 0.92 eV."]}, "run_times": {"relaxation_and_ground_state": ["The learned potential PET-MAD, first guess at the structure, which DFT may not use (4 atoms): 11 s on 4 vCPUs (AMD EPYC).", "r²SCAN single point (4 atoms, 5×5×5 k-mesh, spin-polarised): 5 s on 4 vCPUs (AMD EPYC).", "r²SCAN relaxation (4 atoms, 9×9×9 k-mesh, 5 steps): 7 s on 4 vCPUs (AMD EPYC).", "r²SCAN single point, 3 runs (4 atoms, 8×8×8 k-mesh, light settings): from 4 s to 5 s (spin-polarised) on 4 vCPUs (AMD EPYC), summing to 14 s.", "r²SCAN relaxation (4 atoms, 15×15×15 k-mesh, 4 steps): 12 s on 4 vCPUs (AMD EPYC).", "r²SCAN single point with band energies (4 atoms, 9×9×9 k-mesh, bands at 132 k-points): 7 s on 4 vCPUs (AMD EPYC).", "Together these used 3.7 vCPU-minutes."]}}